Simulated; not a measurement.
{"material": "amorphous SiO₂/largely crystalline HfO₂ with an oxide layer of 75% Ba and 25% Sc", "family": "dipole layers between amorphous silica and largely crystalline hafnia", "design": {"dopant": "Ba", "codopant": "Sc", "share": 25}, "added_cations_1e14_per_cm2": {"Ba": 5.44, "Sc": 1.81}, "method": "Learned potentials made this structure. NEP89 quenched the two films, and PET-MAD relaxed them, and then, with every mass set to 25 u, melted the middle of the stack at 5000 K, held it at 3200 K for 4.5 ps, cooled it to 1400 K in 9 ps and then to 100 K, and relaxed it. r²SCAN at 500 eV (PAW, Γ point, dipole correction) then relaxed it for up to 12 steps, towards 0.12 eV/Å. Atoms tagged 0 stayed where the potentials put them, and those tagged 2 moved as one body. The undoped stacks' and crystalline oxides' values were calculated beforehand in the DFT code, with the same PAW files. A threshold shift is the vacuum step of a blank, which is the same stack with a layer of HfO₂, less this stack's.", "check_against_measurements": "This method missed its check: for six elements, differences between mean shifts were 0.32 V off, where 0.25 was allowed and predicting no change gives 0.44. That supports a large change's direction, and not its size. The other quantities are unchecked. No measured shift was compared for Ba. Measured with Sc alone, in other stacks: −0.05 V for a whole film of its oxide, with fixed charge taken out (Adachi et al., ECS Transactions 11(4), 157, 2007).", "limits": "There is no silicon channel, gate metal or fixed charge, and the layer was put at the interface by hand. The potentials have no explicit long-range electrostatics. PET-MAD's energies favour large dipoles more than r²SCAN's do, so it probably exaggerates differences between layers. The slab's free faces can set its gap. The melt's height is fixed by an assumed volume for each oxide, which the added thickness mostly repeats.", "note": "This is one small glass. Its step scatters from glass to glass by 0.6 to 1.2 V, depending on the layer, so only the mean of many is a prediction. A state's shares are as the DFT code divides it among the atoms, and another division would give other shares.", "zero_of_the_shifts": "The blank only adds HfO₂ to HfO₂, which should shift nothing, yet its vacuum step lies 0.26 ± 0.05 V from that of the stack with no layer, for an unknown cause. So the zero of these shifts is unsure by about that much, and those from the blank were mostly more negative than the measured ones.", "threshold_shift_of_all_cells_V": {"mean": -1.13, "standard_error": 0.088, "cells": 126, "mean_from_the_stack_with_no_layer": -0.873}, "r2SCAN": {"vacuum_step_hafnia_less_silica_eV": -1.39, "slab_gap_eV": 4.312, "highest_filled_state_shares": {"O": 0.94, "Si": 0.04, "Hf": 0.0, "Sc": 0.0, "Ba": 0.02}, "lowest_empty_state_shares": {"O": 0.4, "Si": 0.0, "Hf": 0.6, "Sc": 0.0, "Ba": 0.0}, "threshold_shift_V": -0.111, "largest_force_left_eV_per_angstrom": 0.104, "dopants": {"Ba": {"effective_coordination_number": 5.8, "oxygen_bond_angstrom": 2.73, "share_of_its_oxygens_on_Si": 0.62, "share_of_its_oxygens_on_Hf": 0.59}, "Sc": {"effective_coordination_number": 5.05, "oxygen_bond_angstrom": 2.084, "share_of_its_oxygens_on_Si": 0.36, "share_of_its_oxygens_on_Hf": 0.73}}, "Si_O_Si_bridges": 40, "oxygens_on_one_Si": 16, "O_O_bonds": 0}, "structure_from_the_learned_potentials": {"cell_angstrom": [10.5, 10.5, 30.0], "elements": "O Si O O O O Si O O O Si O O O Si O O Si O Si O Si O O O Si O Si Si O Si Si O O O O Si O O O O O Si O O O O O Si Si Si Si O O O O O O O O Si O O Si Si Si O O Si O Si O O Hf O Hf Hf Hf Hf O Hf O Hf Hf O O Hf O Hf O Hf O Hf O O Hf O O O Hf O Hf O O O O O O O O O O Hf O O O O O O O O O O O Hf Hf Hf O Hf O O Hf O O O O Hf O Hf O Hf O O O Sc Ba O O Ba Ba O O O O O O Ba Ba Sc Ba O", "tags": "01010000100110100100010101110100001000111101111011010101101111101001001111221122122112121211222211111221222112212122211112221221111212111222212111111111111111111", "positions_angstrom": [[2.121, 7.28, 5.423], [6.376, 8.602, 10.118], [10.264, 1.556, 8.158], [4.573, 2.362, 19.374], [2.691, 8.242, 7.913], [8.355, 8.876, 6.978], [4.831, 10.38, 6.307], [0.05, 10.174, 6.198], [4.187, 6.212, 11.105], [6.27, 8.581, 8.546], [0.687, 0.964, 6.935], [2.472, 9.706, 11.404], [1.64, 2.382, 9.874], [10.127, 7.461, 5.794], [1.745, 7.726, 13.712], [0.096, 8.623, 8.21], [5.405, 4.219, 6.573], [5.611, 5.733, 10.382], [1.073, 3.748, 7.763], [0.381, 2.865, 8.918], [3.674, 9.359, 5.729], [1.055, 8.984, 11.167], [3.021, 3.514, 5.9], [6.6, 7.073, 10.668], [0.8, 4.905, 5.439], [4.21, 5.084, 14.934], [4.96, 6.421, 15.323], [9.572, 2.816, 11.438], [0.868, 6.426, 6.007], [6.194, 4.46, 11.071], [1.425, 3.586, 6.188], [3.498, 0.993, 8.53], [4.831, 1.484, 5.833], [4.603, 10.494, 7.899], [7.563, 9.612, 10.577], [6.742, 6.724, 6.816], [9.913, 8.779, 6.748], [4.023, 2.496, 8.132], [3.824, 0.837, 10.095], [0.49, 2.446, 12.122], [8.633, 9.772, 12.913], [9.76, 3.437, 9.929], [6.857, 8.356, 7.06], [7.544, 3.516, 14.427], [3.03, 8.479, 14.263], [8.964, 4.004, 12.33], [10.003, 4.513, 14.967], [1.055, 6.288, 7.626], [3.176, 5.456, 12.113], [8.68, 4.458, 13.858], [1.317, 7.613, 8.516], [8.791, 10.3, 11.411], [0.813, 2.128, 5.785], [10.266, 9.901, 10.78], [2.126, 0.716, 7.677], [4.84, 0.083, 12.577], [2.283, 4.366, 11.356], [6.137, 9.443, 6.064], [0.14, 1.292, 17.614], [1.305, 7.708, 10.154], [4.026, 10.21, 11.252], [3.079, 2.102, 12.353], [4.126, 4.832, 13.309], [5.452, 5.758, 7.186], [0.346, 0.985, 16.04], [3.242, 7.932, 6.395], [4.287, 6.706, 6.58], [4.914, 8.98, 10.661], [4.372, 2.923, 6.589], [5.309, 5.519, 8.793], [1.97, 2.762, 11.454], [0.699, 8.576, 12.726], [4.129, 4.374, 20.917], [0.521, 5.506, 19.107], [2.418, 3.316, 22.556], [4.169, 4.731, 23.042], [5.061, 2.807, 17.321], [9.12, 3.037, 20.504], [4.168, 9.978, 23.055], [5.923, 5.843, 22.761], [5.851, 8.659, 20.388], [9.417, 3.313, 22.56], [0.668, 4.728, 23.042], [2.646, 8.309, 20.491], [0.812, 4.345, 20.822], [2.418, 0.591, 22.759], [9.178, 8.486, 20.415], [4.167, 8.604, 24.527], [0.656, 0.245, 19.265], [7.664, 3.355, 24.514], [3.917, 0.435, 18.972], [6.226, 4.242, 18.496], [9.419, 2.062, 24.143], [2.418, 8.564, 22.572], [4.165, 3.359, 24.512], [0.669, 9.976, 23.055], [2.646, 5.212, 15.487], [0.395, 5.833, 17.074], [1.869, 6.904, 19.349], [1.26, 4.166, 16.292], [3.725, 1.272, 17.166], [7.67, 4.728, 23.045], [0.668, 6.162, 24.572], [8.586, 8.38, 15.442], [4.169, 0.92, 24.572], [5.916, 3.318, 22.558], [5.916, 8.566, 22.572], [9.664, 9.438, 18.771], [6.438, 1.618, 16.916], [0.669, 0.918, 24.573], [0.671, 3.357, 24.512], [9.576, 6.603, 19.885], [2.419, 7.309, 24.151], [2.311, 1.397, 19.93], [7.674, 6.162, 24.575], [9.418, 0.585, 22.764], [5.92, 0.591, 22.761], [9.375, 0.746, 15.39], [7.613, 4.669, 20.904], [4.118, 9.911, 20.92], [0.667, 9.358, 20.897], [9.42, 5.841, 22.757], [9.417, 8.562, 22.57], [4.168, 6.164, 24.571], [5.986, 3.479, 20.383], [7.667, 9.976, 23.057], [5.919, 2.066, 24.142], [8.15, 5.944, 17.049], [2.538, 3.318, 20.298], [7.428, 2.125, 20.146], [4.368, 7.357, 20.369], [2.419, 2.067, 24.141], [7.636, 9.675, 20.984], [2.417, 5.843, 22.756], [2.417, 9.534, 18.789], [10.275, 1.524, 20.398], [9.374, 6.543, 15.668], [7.669, 0.917, 24.577], [9.42, 7.309, 24.151], [0.669, 8.604, 24.527], [5.92, 7.312, 24.152], [7.318, 7.624, 19.479], [7.664, 8.603, 24.528], [1.943, 3.987, 18.318], [7.798, 5.732, 18.956], [8.413, 3.031, 16.728], [2.12, 6.441, 12.822], [1.161, 2.319, 15.53], [3.245, 0.71, 14.478], [5.871, 2.619, 12.547], [8.635, 1.459, 11.367], [9.375, 4.156, 18.871], [1.113, 10.141, 15.583], [4.684, 3.66, 15.559], [8.34, 6.055, 13.956], [5.444, 9.671, 18.684], [2.751, 7.72, 16.755], [7.629, 9.867, 17.327], [9.88, 9.447, 14.424], [6.233, 7.74, 13.512], [0.641, 7.483, 14.902]]}, "structure_after_r2SCAN": {"cell_angstrom": [10.5, 10.5, 30.0], "elements": "O Si O O O O Si O O O Si O O O Si O O Si O Si O Si O O O Si O Si Si O Si Si O O O O Si O O O O O Si O O O O O Si Si Si Si O O O O O O O O Si O O Si Si Si O O Si O Si O O Hf O Hf Hf Hf Hf O Hf O Hf Hf O O Hf O Hf O Hf O Hf O O Hf O O O Hf O Hf O O O O O O O O O O Hf O O O O O O O O O O O Hf Hf Hf O Hf O O Hf O O O O Hf O Hf O Hf O O O Sc Ba O O Ba Ba O O O O O O Ba Ba Sc Ba O", "tags": "01010000100110100100010101110100001000111101111011010101101111101001001111221122122112121211222211111221222112212122211112221221111212111222212111111111111111111", "positions_angstrom": [[2.121, 7.28, 5.423], [6.139, 8.582, 10.114], [10.264, 1.556, 8.158], [3.653, 1.968, 19.38], [2.691, 8.242, 7.913], [8.355, 8.876, 6.978], [4.831, 10.38, 6.307], [0.05, 10.174, 6.198], [3.988, 6.119, 11.173], [6.27, 8.581, 8.546], [0.687, 0.964, 6.935], [2.158, 9.733, 11.314], [1.594, 2.325, 9.88], [10.127, 7.461, 5.794], [1.285, 7.532, 13.747], [0.096, 8.623, 8.21], [5.405, 4.219, 6.573], [5.443, 5.699, 10.415], [1.073, 3.748, 7.763], [0.381, 2.865, 8.918], [3.674, 9.359, 5.729], [0.795, 8.891, 11.139], [3.021, 3.514, 5.9], [6.357, 7.077, 10.729], [0.8, 4.905, 5.439], [3.695, 4.827, 15.089], [4.376, 6.154, 15.635], [9.418, 2.756, 11.364], [0.868, 6.426, 6.007], [6.018, 4.447, 11.141], [1.425, 3.586, 6.188], [3.498, 0.993, 8.53], [4.831, 1.484, 5.833], [4.603, 10.494, 7.899], [7.225, 9.675, 10.612], [6.742, 6.724, 6.816], [9.913, 8.779, 6.748], [4.023, 2.496, 8.132], [3.76, 0.808, 10.117], [0.31, 2.343, 12.088], [8.4, 9.791, 12.854], [9.728, 3.432, 9.9], [6.857, 8.356, 7.06], [7.092, 3.169, 14.148], [2.532, 8.238, 14.444], [8.763, 3.911, 12.257], [9.414, 4.267, 14.953], [1.055, 6.288, 7.626], [2.929, 5.378, 12.164], [8.206, 4.214, 13.74], [1.317, 7.613, 8.516], [8.555, 10.264, 11.349], [0.813, 2.128, 5.785], [9.98, 9.745, 10.702], [2.126, 0.716, 7.677], [4.468, -0.218, 12.62], [2.099, 4.272, 11.38], [6.137, 9.443, 6.064], [-0.568, 0.966, 17.646], [1.202, 7.631, 10.153], [3.754, 10.076, 11.209], [2.888, 2.006, 12.396], [3.821, 4.81, 13.431], [5.452, 5.758, 7.186], [-0.295, 0.703, 16.082], [3.242, 7.932, 6.395], [4.287, 6.706, 6.58], [4.604, 8.89, 10.492], [4.372, 2.923, 6.589], [5.309, 5.519, 8.793], [1.805, 2.672, 11.475], [0.429, 8.493, 12.695], [3.066, 3.995, 20.942], [-0.51, 5.169, 19.075], [1.336, 2.936, 22.583], [3.086, 4.351, 23.069], [4.301, 2.369, 17.368], [8.083, 2.739, 20.517], [3.086, 9.598, 23.082], [4.84, 5.463, 22.788], [4.796, 8.282, 20.387], [8.334, 2.933, 22.587], [-0.414, 4.348, 23.069], [1.588, 7.972, 20.528], [-0.267, 4.001, 20.816], [1.335, 0.211, 22.786], [8.117, 8.134, 20.427], [3.084, 8.224, 24.554], [-0.373, -0.094, 19.321], [6.582, 2.975, 24.541], [2.904, 0.089, 18.983], [5.272, 3.905, 18.514], [8.336, 1.682, 24.17], [1.335, 8.184, 22.599], [3.082, 2.979, 24.539], [-0.413, 9.596, 23.082], [2.083, 4.864, 15.526], [-0.317, 5.594, 17.056], [0.811, 6.544, 19.46], [0.579, 3.922, 16.277], [2.931, 0.884, 17.138], [6.588, 4.348, 23.072], [-0.415, 5.782, 24.599], [7.962, 8.11, 15.353], [3.086, 0.54, 24.599], [4.833, 2.938, 22.585], [4.833, 8.186, 22.599], [8.571, 9.171, 18.813], [5.728, 1.215, 17.0], [-0.414, 0.538, 24.6], [-0.412, 2.977, 24.539], [8.543, 6.272, 19.843], [1.336, 6.929, 24.178], [1.315, 1.062, 19.952], [6.591, 5.782, 24.602], [8.336, 0.205, 22.791], [4.838, 0.211, 22.788], [8.746, 0.461, 15.411], [6.578, 4.363, 20.919], [3.089, 9.559, 20.934], [-0.405, 9.006, 20.932], [8.337, 5.461, 22.784], [8.334, 8.182, 22.597], [3.086, 5.784, 24.598], [4.956, 3.168, 20.422], [6.584, 9.596, 23.084], [4.836, 1.686, 24.169], [7.429, 5.741, 17.006], [1.468, 2.982, 20.313], [6.389, 1.805, 20.3], [3.301, 7.002, 20.38], [1.337, 1.687, 24.168], [6.555, 9.285, 21.01], [1.334, 5.463, 22.783], [1.378, 9.194, 18.826], [9.246, 1.225, 20.406], [8.718, 6.284, 15.643], [6.586, 0.537, 24.604], [8.337, 6.929, 24.178], [-0.414, 8.224, 24.554], [4.838, 6.932, 24.18], [6.274, 7.266, 19.449], [6.581, 8.223, 24.555], [0.986, 3.67, 18.353], [6.807, 5.383, 18.863], [7.654, 2.657, 16.542], [1.804, 6.336, 12.8], [0.501, 2.058, 15.595], [2.636, 0.45, 14.412], [5.577, 2.304, 12.236], [8.479, 1.416, 11.218], [8.345, 3.811, 18.824], [0.504, 9.886, 15.602], [4.161, 3.369, 15.639], [7.742, 5.77, 13.913], [4.362, 9.234, 18.648], [2.108, 7.391, 16.891], [6.596, 9.288, 17.243], [9.343, 9.207, 14.44], [5.578, 7.319, 13.546], [0.058, 7.21, 14.796]]}, "run_times": ["melt and quench of 2 cells with the learned potential PET-MAD, 64 runs (161 atoms): 2,143 to 4,355 s each on 4 vCPUs (AMD EPYC, Intel Xeon).", "r²SCAN relaxation, 127 runs (161 atoms): 105 to 1,159 s each on 16 vCPUs (AMD EPYC, Intel Xeon).", "HSE06 single point, 4 runs (161 atoms): 403 to 1,160 s each on 16 vCPUs (AMD EPYC, Intel Xeon)."]}